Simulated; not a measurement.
{"formula": "YRh4O8", "space_group": "R-3m", "property": "Bader charges", "method": {"name": "r²SCAN, with Bader's analysis of the density", "program": "our DFT code", "known_error": "In our tests on over 100 crystals, our DFT code's and VASP's mean charges of an element differed by 0.01 e in the median, and by about 0.3 e at most, in perchlorates, where our DFT code's match a calculation with all the electrons."}, "notes": ["Sites are numbered by element in the order of the structure's list, and are given only where an element's atoms differ by 0.05 e or more.", "A Bader charge is not an oxidation state: in a salt it's usually smaller, and in an alloy it also counts how the atoms share the space.", "Our own script averages the atoms' charges, and gives any maximum of the density on a bond between two like atoms of a non-metal or metalloid to those atoms.", "Electrons between the atoms, as in an electride, count as an atom's unless the density has a maximum there.", "The remaining notes are on the crystal's structure and ground state.", "Without a U, r²SCAN can turn an insulating oxide or halide with moments into a metal.", "r²SCAN can give a metal moments that are too large, or that the real one lacks, and can choose the wrong order."], "caution": "The crystal's structure or ground state is in some doubt; see the notes after the results.", "values": {"mean_charges_e": {"Y": 2.25, "Rh": 1.39, "O": -0.98}, "charges_of_unlike_sites_e": {"Rh1": 1.46, "Rh2": 1.37, "O1": -0.87, "O2": -1.01}, "mean_basin_volumes_Å3": {"Y": 12.9, "Rh": 12.0, "O": 13.0}}, "structure": {"cell": {"a": 6.14, "c": 15.187}, "sites": [["Y", "3a", 0, 0, 0], ["Rh", "3b", 0, 0, 0.5], ["Rh", "9d", 0.5, 0, 0.5], ["O", "6c", 0, 0, 0.2264], ["O", "18h", 0.1656, 0.8344, 0.0984]], "relaxed_in": "r²SCAN", "starting_structure": "a calculated one from the Alexandria database"}, "ground_state": {"method": "r²SCAN", "program": "our DFT code", "energy_above_hull_meV_per_atom": 100, "magnetic_order": "ferromagnetic", "kind_of_order_is_decided_in_this_method": false}, "notes_on_the_results": {"notes": ["The remaining notes are on the crystal's structure and ground state.", "The magnetic order is undecided, since a rougher run with opposed spins, which are slight within the atomic spheres, ended near or below parallel spins and wasn't followed up."]}, "run_times": {"this_property": ["Our DFT code, r²SCAN single point with Bader charges (13 atoms, 8×8×8 k-mesh, spin-polarised): 26 s on 16 vCPUs (AMD EPYC)."]}}